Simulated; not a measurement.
{"formula": "Ba3In4Ge2", "space_group": "C2/m", "property": "orbital make-up of the electronic states", "method": {"name": "r²SCAN, with Löwdin's projections of the states", "program": "our DFT code", "known_error": "In our tests on 61 crystals, our DFT code and VASP agreed within 0.05 eV on a centre and 1 point on a share nine times in ten, but another choice of orbitals often changes a share by 10 to 60% of itself, and typically moves a centre by 0.1 eV, or by 0.3 for an early metal's d and 0.7 for a metal's p."}, "notes": ["Our DFT code projects the states on free atoms' orbitals, made orthogonal by Löwdin's method, and our own script averages over energy, so counts and shares are approximate.", "A shell's centre is the mean energy of the middle 80% of its filled states, over all its element's atoms, and its marks are the means around their 10% and 90% points. Its count includes its share of the bonds, so a formally empty shell has one too.", "Energies are from the Fermi level, and states are counted down to −17 eV. A shell may have gaps between its marks, so its centre is a mean and needn't be a level. Weight in a distant band can pull a mark far out, and the centre too.", "Densities of states are of both spins, and are converged to about 5%, except beside narrow peaks and in dips. Those at the Fermi level are averaged over about 0.1 eV, so beside a steep edge they take in its tail.", "The rest of the states lies in shells that aren't named, such as most elements' outer s, or in no orbital, as between the atoms. Most metals' empty p shells aren't projected on, so their neighbours' counts and shares take in part of that weight.", "The empty d shell of Ba is projected on for the shares, and not for the counts.", "The d shell of Ba is wide enough to take in part of the neighbours' states, so its weight at the Fermi level can be too high.", "These states are calculated without spin–orbit coupling, which would split Ba 5p and In 5p."], "structure": {"cell": {"a": 13.086, "b": 4.705, "c": 9.703, "beta": 96.71}, "sites": [["Ba", "2a", 0, 0, 0], ["Ba", "4i", 0.3268, 0, 0.342], ["In", "4i", 0.0346, 0, 0.3644], ["In", "4i", 0.2677, 0, 0.9295], ["Ge", "4i", 0.3768, 0, 0.7097]], "relaxed_in": "r²SCAN", "starting_structure": "a calculated one from the Alexandria database"}, "values": {"filled_shells": {"Ba 5p": {"electrons_per_atom": 6.0, "centre_eV": -13.97, "lower_mark_eV": -14.1, "upper_mark_eV": -13.7}, "In 5s": {"electrons_per_atom": 1.2, "centre_eV": -5.75, "lower_mark_eV": -8.6, "upper_mark_eV": -2.8}, "In 5p": {"electrons_per_atom": 2.5, "centre_eV": -2.33, "lower_mark_eV": -8.2, "upper_mark_eV": -0.5}, "Ge 4s": {"electrons_per_atom": 1.4, "centre_eV": -8.44, "lower_mark_eV": -9.4, "upper_mark_eV": -4.6}, "Ge 4p": {"electrons_per_atom": 3.3, "centre_eV": -2.25, "lower_mark_eV": -5.7, "upper_mark_eV": -0.9}}, "states_at_the_fermi_level_per_eV_per_atom": 0.35, "mean_states_per_eV_per_atom_in_ranges_from_the_fermi_level": {"−1.5 to 0 eV": 0.56, "−0.3 to 0 eV": 0.31, "0 to 0.3 eV": 0.37, "0 to 1.5 eV": 0.46}, "shares_at_the_fermi_level_percent": {"Ba 5d": 45, "In 5p": 38, "Ge 4p": 10, "In 5s": 3, "Ge 4s": 1, "the rest": 3}, "states_at_the_fermi_level_per_eV_per_atom_of_its_element": {"Ba 5d": 0.48, "In 5s": 0.021, "In 5p": 0.3, "Ge 4s": 0.018, "Ge 4p": 0.16}}, "ground_state": {"method": "r²SCAN", "program": "our DFT code", "energy_above_hull_meV_per_atom": 35, "magnetic_order": "none"}, "notes_on_the_results": {"notes": ["Within 1.5 eV of the Fermi level the density of states, per eV and atom and averaged over about 0.1 eV, is highest (0.90) at −1.35 eV. It stays above half of that from −2.53 to −1.12 eV, which reaches beyond those 1.5 eV. Within 1.5 eV of the Fermi level it is lowest (0.30) at −0.15 eV."]}, "run_times": {"this_property": ["Our DFT code, r²SCAN single point with density of states, 2 runs (9 atoms, 256 k-points, 1,575-point k-mesh for the density of states): 49 to 59 s each on 16 vCPUs (AMD EPYC).", "Of these, the runs added for the analysis of the shells (methods run: r²SCAN) used 13 vCPU-minutes.", "Of these, the runs added for the analysis of the Fermi level (methods run: r²SCAN) used 16 vCPU-minutes.", "A calculation may also rest on runs that weren't added for it."]}}